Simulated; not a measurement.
{"formula": "Li2CoOF3", "space_group": "P4_1", "property": "relaxed structure and formation energy", "method": {"name": "r²SCAN+U (U = 2.3 eV on Co)", "program": "dft", "known_error": "On oxides and halides with a U in our tests, it missed measured formation enthalpies by 0.03 eV per atom and volumes by 1% on average. Its competing phases and elements may have used any of our builds. Put on one zero, their energies agreed within 0.13 meV per atom in nine of ten, but about one magnetic run in fifty ended in another state."}, "notes": ["A learned potential took the relaxation's first steps, and DFT finished it. No distortion of lower symmetry was looked for, except any that an order of spins or orbitals brings, so the crystal may be unstable against one.", "The hull is built from a list of measured and predicted phases of these elements, in the same method. Most of those were relaxed by a learned potential and then loosely by DFT, which in a few left the potential's cell as it was.", "The energies of the metals with a U, and of O₂, F₂ and Cl₂, each have a shift that is fitted to measured formation enthalpies.", "In our tests on fluorides of Cr and Co, the method favoured the metal's higher valence by about 0.2 eV per metal atom, which bears on the energy above the hull.", "A label such as Li1 counts that element's sites, in the structure's order.", "The formation energy is relative to bcc Li, Co's fitted energy, O₂'s fitted energy and F₂'s fitted energy.", "Its gap is called direct or indirect in the zone of the magnetic cell, which is twice as large as the crystal's primitive cell and folds its bands.", "In our tests on five chlorides and bromides, the gap in r²SCAN with a U was up to 1.5 eV too narrow. We have tested no fluoride, whose gap may be several eV too narrow.", "r²SCAN+U can choose the wrong magnetic order, or give one to a crystal that really has none."], "caution": "Some of these results are doubtful; see the notes after them.", "values": {"formation_energy_eV_per_atom": -2.45, "energy_above_hull_meV_per_atom": 93, "band_gap_eV": 2.04, "gap_is_direct": true, "least_direct_gap_eV": 2.04, "density_g_per_cm3": 3.41, "volume_Å3_per_atom": 10.14, "magnetic_order": "antiferromagnetic", "kind_of_order_is_decided_in_this_method": false, "net_moment_μB_per_formula_unit": 0.0, "dimensions_of_bonding": 3, "is_polar": true, "nearest_neighbours_Å": {"Co–O": 1.77, "Li–F": 1.88}, "neighbours": {"Li1": "5 F at 1.96 to 2.12 Å and 1 O at 2.06 Å [LiF₅O octahedron, angles 80 to 98°]", "Li2": "3 F (1 at 1.88, 1 at 1.90 and 1 at 1.93 Å) and 1 O at 1.97 Å [LiF₃O tetrahedron]", "Co": "2 O at 1.77 and 1.91 Å and 4 F at 1.98 to 2.13 Å [CoO₂F₄ octahedron, uneven bonds, angles 82 to 102°]", "O": "2 Co at 1.77 and 1.91 Å and 2 Li at 1.97 and 2.06 Å", "F1 and F2": "3 Li at 1.88 to 2.12 Å and 1 Co at 1.98 to 1.99 Å", "F3": "2 Li at 1.93 and 2.01 Å and 2 Co at 2.09 and 2.13 Å"}, "shortest_distances_of_other_pairs_Å": {"Li–Co": 2.8, "Li–Li": 2.88, "Co–Co": 2.91}, "lowest_mixture_of_other_formulas": [{"formula": "LiF", "space_group": "Fm-3m", "share_of_atoms": 0.571, "formation_energy_eV_per_atom": -3.182, "structure_is_from": "the Materials Project"}, {"formula": "CoF2", "space_group": "P4_2/mnm", "share_of_atoms": 0.214, "formation_energy_eV_per_atom": -2.363, "structure_is_from": "the Materials Project"}, {"formula": "Co3O4", "space_group": "Fd-3m", "share_of_atoms": 0.167, "formation_energy_eV_per_atom": -1.309, "structure_is_from": "the Materials Project"}, {"formula": "O2", "share_of_atoms": 0.048}], "energy_above_that_mixture_meV_per_atom": 93}, "structure": {"cell": {"a": 5.79, "c": 8.474}, "sites": [["Li", "4a", 0.0023, 0.239, 0], ["Li", "4a", 0.2435, 0.2579, 0.3742], ["Co", "4a", 0.2573, 0.4799, 0.737], ["O", "4a", 0.2658, 0.528, 0.5146], ["F", "4a", 0.0048, 0.2475, 0.7555], ["F", "4a", 0.0277, 0.7328, 0.749], ["F", "4a", 0.2436, 0.4881, 0.9885]], "relaxed_in": "r²SCAN+U (U = 2.3 eV on Co)", "before_relaxation": {"source": "a calculated one from the Materials Project", "space_group": "P4_1", "cell": {"a": 5.895, "c": 8.589}, "sites": [["Li", "4a", 0.0004, 0.2411, 0], ["Li", "4a", 0.2429, 0.2583, 0.3755], ["Co", "4a", 0.2596, 0.4832, 0.7392], ["O", "4a", 0.2727, 0.528, 0.5183], ["F", "4a", 0.0084, 0.2518, 0.7549], ["F", "4a", 0.0301, 0.7331, 0.7504], ["F", "4a", 0.2419, 0.4895, 0.9903]]}}, "notes_on_the_results": {"notes": ["Through its 1 O and 5 F, Li1 shares edges with 2 Li and 4 Co, and corners with 6 Li (Li–F/O–Li 116 to 126°). Through its 1 O and 3 F, Li2 shares corners with 6 Li (Li–F/O–Li 116 to 126°) and 6 Co. Through its 2 O and 4 F, Co shares edges with 4 Li and 2 Co, and corners with 6 Li.", "Another structure of this formula, one from the Materials Project in space group C2/m, lies 7 meV per atom below the crystal. That structure has a formation energy of −2.457 eV per atom and 10.1 Å³ per atom, and is listed with 14 atoms in its primitive cell. On its own mesh of k-points, that structure's gap is 1.6 eV in r²SCAN+U (a full calculation may find another magnetic order, and a gap that differs by about 1 eV).", "Occupations of the d shells' natural orbitals, out of 1 for each spin, with U = 2.3 eV on Co: Co, majority 1.00 × 3, 0.99, 0.98 and minority 1.00, 0.35, 0.23, 0.19, 0.14.", "The electrons with a U may settle in several states, and this is the lowest that a search found in this cell."]}, "run_times": {"relaxation_and_ground_state": ["The learned potential PET-OMat, first guess at the structure, which DFT may not use (28 atoms): 13 s on 4 vCPUs (Intel Xeon).", "r²SCAN+U single point, 7 runs (28 atoms): from 11 s (36 k-points, light settings) to 68 s (36 k-points, spin-polarised) on 4 vCPUs (Intel Xeon), summing to 3.8 min.", "r²SCAN+U single point, 10 runs (spin-polarised): from 6 s (56 atoms, 16 k-points, light settings) to 55 s (56 atoms, 96 k-points) on 16 vCPUs, summing to 3.1 min.", "r²SCAN+U search for the lowest filling of the orbitals, 3 runs (spin-polarised, light settings): from 51 s (56 atoms, 4 k-points) to 8.5 min (28 atoms, 8 k-points) on 4 vCPUs (Intel Xeon), summing to 17 min.", "r²SCAN+U relaxation, 5 runs: from 11 s (28 atoms, 36 k-points, 7 steps) to 41 s (28 atoms, 36 k-points, spin-polarised, 6 steps) on 16 vCPUs, summing to 1.9 min.", "r²SCAN+U single point with band energies, 2 runs (56 atoms, 96 k-points, spin-polarised): 43 s (bands at 3 k-points) and 1.9 min (bands at 32 k-points) on 16 vCPUs (Intel Xeon).", "Together these used 3.4 vCPU-hours."]}}